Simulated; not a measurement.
{"formula": "NaYbP2S6", "space_group": "P-1", "property": "relaxed structure and ground state", "method": {"name": "PBEsol", "program": "dft", "in_general": "The crystal is relaxed with density functional theory in a plane-wave PAW code, using PBEsol, a GGA functional, with spin. DFT starts from a learned potential's guess (PET-MAD or PET-OMat) where that lies near the starting structure, and from the starting structure too where the guess goes far. A few collinear magnetic orders are tried wherever a moment survives, and the relaxation keeps the starting symmetry unless such an order lowers it. All this is at 0 K, for perfectly ordered crystals, without zero-point energy, spin–orbit coupling, a Hubbard U or long-range dispersion forces.", "caveats": ["PBEsol puts Yb's filled 4f levels too high, which narrows the gap of a compound of divalent Yb or closes it, and its volume can be 10% too small.", "The ground state's runs didn't search the filling of the open d or f shell, so a state of lower energy, perhaps with a gap, may have been missed."]}, "notes": ["PBEsol puts Yb's filled 4f levels too high, which narrows the gap of a compound of divalent Yb or closes it, and its volume can be 10% too small."], "values": {"volume_Å3_per_atom": 21.71, "density_g_per_cm3": 3.44, "formation_energy_eV_per_atom": -0.829, "band_gap_eV": 0.0, "magnetic_order": "ferromagnetic", "net_spin_moment_μB_per_formula_unit": 0.93, "largest_atomic_spin_moment_μB": 0.53}, "structure": {"cell": {"a": 6.862, "b": 7.074, "c": 8.963, "alpha": 87.51, "beta": 87.75, "gamma": 89.31}, "sites": [["Na", "2i", 0.0341, 0.1008, 0.224], ["Yb", "2i", 0.4846, 0.6174, 0.2468], ["P", "2i", 0.1518, 0.5362, 0.5324], ["P", "2i", 0.4344, 0.888, 0.9342], ["S", "2i", 0.143, 0.5329, 0.7581], ["S", "2i", 0.2037, 0.7898, 0.0629], ["S", "2i", 0.2081, 0.7904, 0.4307], ["S", "2i", 0.3329, 0.3319, 0.4519], ["S", "2i", 0.3538, 0.317, 0.0634], ["S", "2i", 0.3728, 0.0148, 0.7355]], "relaxed_in": "PBEsol", "starting_structure": "a measured one from the Crystallography Open Database", "before_relaxation": {"space_group": "P-1", "cell": {"a": 6.824, "b": 7.037, "c": 9.107, "alpha": 87.17, "beta": 87.62, "gamma": 88.3}, "sites": [["Na", "2i", 0.0317, 0.1023, 0.2323], ["Yb", "2i", 0.4727, 0.6186, 0.2441], ["P", "2i", 0.15, 0.536, 0.5269], ["P", "2i", 0.4341, 0.8913, 0.9355], ["S", "2i", 0.153, 0.5268, 0.7489], ["S", "2i", 0.2023, 0.7959, 0.059], ["S", "2i", 0.2029, 0.7916, 0.4293], ["S", "2i", 0.3329, 0.3335, 0.4425], ["S", "2i", 0.3536, 0.3193, 0.0595], ["S", "2i", 0.3762, 0.0191, 0.7402]]}}, "measured": ["Measured at an unlisted temperature: a = 6.824 Å, b = 7.037 Å, c = 9.107 Å, α = 87.17°, β = 87.62° and γ = 88.30° (Goh et al., Journal of Solid State Chemistry 160, 195, 2001; COD 1526108). The relaxed volume is 0.4% smaller. In the measured cell, the relaxed fractional coordinates put every atom within 0.12 Å of its measured place."], "notes_on_the_results": {"notes": ["Relaxed NaYbP₂S₆: space group P-1, 20 atoms in the primitive cell, 21.71 Å³ per atom, 3.44 g/cm³", "Neighbours: Na has 8 S at 2.86 to 3.56 Å [1 more S at 4.17 Å]. Yb has 8 S at 2.75 to 3.06 Å. P1 and P2 have 3 S at 2.01 to 2.04 Å and 1 P at 2.23 to 2.26 Å. S1 and S6 have 1 P at 2.02 Å, 1 Yb at 2.75 to 2.80 Å and 1 Na at 2.86 to 2.92 Å. S2 has 1 P at 2.03 Å, 1 Yb at 2.82 Å and 2 Na at 2.89 and 3.16 Å. S3 has 1 P at 2.01 Å, 1 Yb at 2.77 Å and 2 Na at 3.07 and 3.56 Å. S4 has 1 P at 2.03 Å, 2 Yb at 2.85 and 3.06 Å and 1 Na at 3.43 Å. S5 has 1 P at 2.04 Å, 2 Yb at 2.91 and 2.97 Å and 1 Na at 2.98 Å. The shortest Yb–P distance is 3.35 Å and Na–P 3.56 Å.", "DFT ends in this structure both from the starting structure and from a learned potential's guess.", "Formation energy: −0.829 eV per atom, from bcc Na (space group Im-3m), fcc Yb (space group Fm-3m), black P (space group Cmce; measured enthalpies usually start from red P or else from white P, which lies higher) and orthorhombic S₈ (space group Fddd).", "Magnetism: undecided, since the lowest states are too close to rank with confidence. One has opposed spins and no net moment, and the results here are for another, which is ferromagnetic, with a net moment of 0.93 μB per formula unit (μ₀M = 0.050 T). The moments within atomic spheres, whose radii are about 0.4 of each atom's shortest bond and so grow with it, are Yb 0.53, S2 0.03, S3 0.06 μB.", "This is the lowest state found from 18 collinear starts. On the structure relaxed from parallel spins, rougher runs with fewer k-points give the states these energies in meV per Yb, by the share of Yb–Yb pairs that are opposed: parallel, 0; none at 4.78 Å, none at 6.84 Å and all at 6.86 Å, +2.5; none at 4.78 Å, all at 6.84 Å and none at 6.86 Å, +4.0; half at 4.78 Å, none at 6.84 Å and none at 6.86 Å, +6.6; all at 4.78 Å, none at 6.84 Å and none at 6.86 Å, +10.5. With the full k-points, and relaxed only where that promised a gain, the best other state lies 2.6 meV per Yb higher. The list leaves out further states, from +7.0 up.", "Band gap (PBEsol): none, so it is a metal. The density of states at the Fermi level, averaged over about 0.1 eV, is 1.09 per eV per atom. Its spin polarisation is 80%, in favour of the minority spin. It is on the verge of being a half-metal, and isn't counted as one: the majority spin has a gap of 2.60 eV, with the Fermi level within 0.05 eV of its lower edge."]}, "run_times": {"this_calculation": ["PBEsol single point, 2 runs (20 atoms, 24 k-points, spin-polarised): 1.8 to 1.9 min each on 4 vCPUs (Intel Xeon).", "PBEsol single point, 25 runs: from 5 s (20 atoms, 72 k-points, light settings) to 4.8 min (40 atoms, 108 k-points, spin-polarised) on 16 vCPUs, summing to 35 min.", "PBEsol relaxation, 2 runs (20 atoms, spin-polarised): 99 s (36 k-points, 5 steps) and 3.7 min (90 k-points, 10 steps) on 16 vCPUs.", "PBEsol single point with band energies, 3 runs (20 atoms, 216 k-points, spin-polarised): from 2.3 min (bands at 274 k-points) to 3.4 min (bands at 59 k-points) on 16 vCPUs, summing to 8.6 min.", "Together these used 13 vCPU-hours."]}}